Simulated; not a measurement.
{"fragment": "Ru(CO)4", "formula": "RuC4O4", "covered_by": "CH3*, 6 in the cell, or 6.2 a nm²", "face": "CsCl-type RuSi(110)", "about": "Part of a network of reactions for the thermal atomic layer deposition of RuSi on itself. The slab was cut from the crystal at rev-vdW-DF2's lattice (a = 2.931 Å), and is 6.3 Å thick, with its lowest 50% of atoms held and Ru and Si outermost. In rev-vdW-DF2 it had the lowest surface energy of 8 endings of 5 low-index faces that aren't polar, each in its smallest cell, at chemical potentials midway between those of the film's equilibria with its two neighbouring solids. In rev-vdW-DF2's tests of this slab with Cl, CO and an adatom, a finer k-mesh than the energies' moved an energy of adsorption by up to 0.03 eV (1.5%), a wider cell (where the site was the same) by 0.02 eV (1.1%), and more held layers by 0.04 eV (2.2%), where the percentages are of those energies' mean size. The film is taken to be this form of the crystal, though it may grow in another, or be amorphous.", "method": "Plane-wave PAW DFT in our DFT code. rev-vdW-DF2 made the structures and vibrations, from starts that learned potentials proposed, and r²SCAN+rVV10, optB88-vdW and RPBE are single points on those structures. optB88-vdW is close kin to rev-vdW-DF2, so their agreement shows little. RPBE has no dispersion, so it binds large fragments too weakly, to the slab and to each other. A star marks what is adsorbed. Energies are electronic, with no zero-point energy unless they say so. PET-MAD ran with D3 dispersion. The slab is Ru32Si32, with its lowest 32 atoms held, in a cell of 0.97 nm² by 25 Å, with a dipole correction. Its k-mesh is 2×2 shifted for structures and 3×3 for energies, which are extrapolated from a Gaussian smearing of 0.2 eV. Each energy had a search for lower electronic states. rev-vdW-DF2's also tested for a magnet, and the other methods have spin only where it found one. In a bond or a structure the slab's atoms are marked (s) and the layer's (l), and z is from the slab's highest atom under the layer alone. Atoms count as bonded within 1.22 times the sum of their covalent radii plus 0.1 Å, and hollows of different stacking aren't told apart. Wavenumbers are with the slab held still, so by the reduced mass the stretch of a bond to one of its atoms is too low, by up to about half where that atom is much the lighter. The layer is held still too, so the stretch of a heavy atom's bond to one of its light atoms can be several times too low. The layer's copies are spectators, and whatever the equation names is added to them. Every structure has that same count, which stay whole on the slab but are arranged anew, and its energy is taken against the layer alone, as its own search arranged it, which needn't be the lowest way. What is added can squeeze the spectators into the rest of a small cell, which can cost more than on a wide face at this coverage. Only a metal atom that is added, bare or in a complex, may bond to spectators, and not if one of its ligands is their like. Any other bond to one counts as another species, and so as another step. Whether such a layer would form, or last at a process's temperature, isn't tested here.", "the_layer_alone_in_rev-vdW-DF2": {"copies_by_their_bonds": {"C to 1 Ru": 6}}, "known_errors": ["Against 9 binding energies of H, O and small molecules on Ru, Rh and Ir, derived from measurements, the mean absolute error was 0.33 eV (29% of the mean size) in rev-vdW-DF2, 0.49 (43%) in r²SCAN+rVV10, 0.33 (29%) in optB88-vdW and 0.29 (25%) in RPBE. In rev-vdW-DF2, all of them were too strong. RPBE's error is mostly that of NH₃ and two alkanes, which it binds too weakly or not at all. In rev-vdW-DF2, 7 differences between them of over 0.2 eV (0.61 on average) were 25% off, and 100% had the right sign. So rev-vdW-DF2 missed our pass mark (0.2 eV and 25%, with differences under 50% off and 85% right in sign). Trends between faces are barely tested. No measured case had a halogen, a precursor or a large ligand, or was on Mo or a compound.", "In all 26 whole reactions that were checked against tabulated enthalpies (of metal halides, carbonyls and RuO₄), all four methods put the way from the gaseous precursor to the film too far uphill, by a mean 1.6 to 1.9 eV a molecule (47% to 57% of the mean size). Their spread doesn't show this error, and how it's shared among the steps is unknown.", "That check is of clean faces. Among spectators only two values were checked, water's binding among O on Ru and CO's barrier to burning among O on Rh (with 0.44 of a layer, against the measured 0.5), and the mean absolute error was 0.18 eV (20% of the mean size) in rev-vdW-DF2, 0.33 (37%) in r²SCAN+rVV10, 0.18 (21%) in optB88-vdW and 0.27 (30%) in RPBE. These are too few for a pass.", "A lower arrangement may exist. A fragment that is no step's reactant has seldom had such a start.", "Of 161 random states and tops on covered faces, a search twice as long from another seed found one lower by over 0.1 eV for 29 (18%), by 1.12 eV at most, and only a higher one for 25. It found one for 1 of the 2 that had none.", "In 14 random cases with no spin in the narrower cells, VASP's r²SCAN+rVV10 gave the saddles' heights over their two ends within 0.008 eV of this program's on average (1.0% of their mean size), and 0.04 eV at worst."], "search": "The learned potential PET-MAD relaxed 56 starts, and then 32 changes to the lowest. The starts brought the free molecule down onto the layer or into a hole in it, or took its poses from the clean face, so a lower form may lie behind a barrier. Some were set aside, as it broke up (3 starts). Another learned potential relaxed the lowest again. DFT relaxed 4 of the proposed structures.", "reaction": "Ru(CO)4(g) → Ru(CO)4*", "its_energy_eV": {"covered": {"rev-vdW-DF2": -2.53, "r²SCAN+rVV10": -3.13, "optB88-vdW": -2.58, "RPBE": -0.02, "range": "3.11 eV, 151% of their mean size (0.60 eV without RPBE)", "signs": "too near zero to tell"}, "clean": {"rev-vdW-DF2": -3.34, "r²SCAN+rVV10": -3.69, "optB88-vdW": -3.24, "RPBE": -1.85}}, "rise_from_the_clean_face_eV": {"rev-vdW-DF2": 0.81, "r²SCAN+rVV10": 0.57, "optB88-vdW": 0.67, "RPBE": 1.82, "range": "1.25 eV, 129% of their mean size (0.24 eV without RPBE)", "signs": "agree"}, "entrance": "PET-MAD pressed the molecule through the layer onto the slab and lifted it off in several ways, and DFT relaxed only the highest point of the lowest one or two, with the height of its centre held and springs that keep its bonds from stretching far, which can raise it. A point whose layer then moved by over 0.8 Å is passed over, so the easiest way in may be lower. It lay 5.0 Å from the slab, and at -0.20 eV against the free molecule in rev-vdW-DF2. So no clear barrier over the gas was seen, but the potential may hide one further in.", "in_rev-vdW-DF2": {"bonded": "Ru to 2 Ru and 2 Si; C to 1 Ru (×2)", "bonded_on_the_clean_face": "Ru to 2 Ru and 2 Si; C to 1 Ru (×2)", "bonds_to_the_slab_Å": {"Ru1–Si(s)": [2.52, 2.58], "Ru1–Ru(s)": [2.85, 2.88], "C4–Ru(s)": [2.04], "C6–Ru(s)": [2.02]}, "own_bonds_Å": {"Ru1–C2": 1.9, "C2–O3": 1.16, "Ru1–C4": 2.13, "C4–O5": 1.18, "Ru1–C6": 2.16, "C6–O7": 1.18, "Ru1–C8": 1.91, "C8–O9": 1.16}, "bader_charge_e": -0.61, "bader_charges_e": {"Ru1": 0.46, "C2": 0.94, "O3": -1.11, "C4": 0.77, "O5": -1.11, "C6": 0.76, "O7": -1.12, "C8": 0.92, "O9": -1.11}, "work_function_eV": {"the_layer_alone": 4.92, "with_it": 5.21}, "wavenumbers_cm-1": "59 71 95 104 110 119 132 153 182 208 233 316 370 377 390 407 415 449 470 478 494 543 546 1774 1805 1945 1993", "to_the_nearest_spectators_Å": ["O7–H(l) 2.14", "C2–H(l) 2.31", "O9–H(l) 2.40"], "structure_Å": "Ru1 0.00 0.00 1.96; C2 0.56 1.28 3.25; O3 0.76 2.03 4.11; C4 1.87 -1.02 2.07; O5 2.60 -1.18 2.98; C6 -1.81 1.18 2.04; O7 -2.40 1.61 2.97; C8 -0.54 -1.14 3.39; O9 -0.73 -1.76 4.35; Si(s) 0.85 1.21 -0.09; Si(s) -1.00 -1.38 0.03; Ru(s) 1.73 -1.30 0.05; Ru(s) -1.76 1.13 0.02; H(l) -2.88 3.61 2.38; H(l) 2.73 1.51 2.50; H(l) -1.79 -3.43 2.99"}, "doubts": ["Some of these results are doubtful; see the notes after them."], "notes_on_the_results": {"doubts": ["Ru(CO)4*, with the layer, moves an atom of the slab by about 0.76 Å, so it doesn't simply lie on the face as that was cut.", "In rev-vdW-DF2 1 of 4 starts of Ru(CO)4* didn't stay as they were. The lowest of those became Ru(CO)3* + CO*, 0.05 eV below the given state, which may be short-lived.", "On PET-MAD 27 of 112 starts of Ru(CO)4* on the clean face broke up, so it may split as it lands. Its state is only the lowest that stayed whole."]}, "run_times": ["a search for a fragment's layers with the learned potential PET-MAD (120 atoms): 3,605 s on 16 vCPUs (AMD EPYC).", "anneals by molecular dynamics, and relaxations with a learned potential, and not DFT (88 atoms): 97 s on one shared H100.", "relaxations with a learned potential, and not DFT, 2 runs (88 to 97 atoms): 2 s each on one shared H100.", "rev-vdW-DF2 relaxation of a slab in our DFT code, 9 runs (88 to 97 atoms): 67 to 478 s each on 16 vCPUs (AMD EPYC, Intel Xeon).", "rev-vdW-DF2 single point on a slab in our DFT code, with a search for lower electronic states, 7 runs (88 to 97 atoms): 18 to 690 s each on 16 vCPUs (AMD EPYC, Intel Xeon).", "a search for a fragment's poses with the learned potential PET-MAD (73 atoms): 1,102 s on 16 vCPUs (AMD EPYC).", "a search for a fragment's poses among spectators with the learned potential PET-MAD (97 atoms): 947 s on 16 vCPUs (Intel Xeon).", "r²SCAN+rVV10 single point on a slab in our DFT code, with a search for lower electronic states, 4 runs (88 to 97 atoms): 139 to 239 s each on 16 vCPUs (AMD EPYC, Intel Xeon).", "optB88-vdW single point on a slab in our DFT code, with a search for lower electronic states, 4 runs (88 to 97 atoms): 39 to 93 s each on 16 vCPUs (AMD EPYC, Intel Xeon).", "RPBE single point on a slab in our DFT code, with a search for lower electronic states, 4 runs (88 to 97 atoms): 31 to 70 s each on 16 vCPUs (AMD EPYC, Intel Xeon).", "rev-vdW-DF2 force constants of an adsorbate by finite differences in our DFT code, 2 runs (97 atoms): 251 to 733 s each on 16 vCPUs (AMD EPYC, Intel Xeon).", "rev-vdW-DF2 relaxation with a molecule's height held in our DFT code, with the learned potential PET-MAD choosing the steps, 2 runs (97 atoms): 571 to 651 s each on 16 vCPUs (Intel Xeon)."]}